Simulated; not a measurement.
{"formula": "Ce2HSe2F", "space_group": "P-6m2", "property": "electric field gradients and quadrupole couplings", "method": {"name": "r²SCAN", "program": "dft", "known_error": "In our tests on 74 crystals, none a known magnet or with a U, 83 quadrupole couplings lay typically 10% from the measured ones, but small ones can be far off, and in four salts with nearly degenerate d orbitals Fe's Mössbauer splittings were mostly 1.6 to 3 times too large."}, "notes": ["The gradients are for atoms at rest. Vzz is the tensor's principal value of largest size. A coupling is the size of eQVzz/h, for the isotope's tabulated quadrupole moment Q (Stone, IAEA, INDC(NDS)-0833, 2021). A site's number counts its element's sites in the structure's order.", "Spin–orbit coupling is left out, which can move the gradients at and beside Ce. In our tests it moved some heavy elements' by next to nothing, and Bi's in Bi₂Se₃ by over half.", "The gradients are those of the magnetic state, whose order, uneven filling of the orbitals or slight distortion can give a site a gradient or an asymmetry that the structure's symmetry forbids. Where it makes a site's atoms differ, the largest is given. An NQR line leaves out the hyperfine field of that order, which would split it.", "Our tests had no ²H.", "The remaining notes are on the crystal's structure and ground state.", "r²SCAN leaves the 4f electron of trivalent Ce at the Fermi level, which can make an insulator a metal. A partly filled 4f shell has several states in r²SCAN, and a calculation can end in one that is up to 0.1 eV per atom above the lowest.", "Beside the open 4f shell of trivalent Ce, Eu or Yb, the gap in r²SCAN usually opens at the 4f levels, and was 4 to 8 times too narrow in our tests on five oxides.", "r²SCAN can choose the wrong magnetic order, or give one to a crystal that really has none."], "caution": "The crystal's structure or ground state is in some doubt; see the notes after the results.", "values": {"sites": {"Ce1": {"Vzz_1e21_V_per_m2": null}, "Ce2": {"Vzz_1e21_V_per_m2": null}, "H": {"Vzz_1e21_V_per_m2": -0.34, "asymmetry": 0.03, "Vzz_axis": "along c", "isotope": "2H", "quadrupole_coupling_size_MHz": 0.024, "highest_NQR_line_MHz": 0.018}, "Se": {"Vzz_1e21_V_per_m2": 3.32, "asymmetry": 0.08}, "F": {"Vzz_1e21_V_per_m2": -5.01, "asymmetry": 0.06}}}, "structure": {"cell": {"a": 4.132, "c": 8.084}, "sites": [["Ce", "1a", 0, 0, 0], ["Ce", "1d", "1/3", "2/3", 0.5], ["H", "1b", 0, 0, 0.5], ["Se", "2i", "2/3", "1/3", 0.2555], ["F", "1c", "1/3", "2/3", 0]], "relaxed_in": "r²SCAN", "starting_structure": "a calculated one from the Open Quantum Materials Database"}, "ground_state": {"method": "r²SCAN", "program": "dft", "energy_above_hull_meV_per_atom": 6, "magnetic_order": "ferromagnetic", "kind_of_order_is_decided_in_this_method": false}, "notes_on_the_results": {"notes": ["In 10²¹ V/m², Vzz comes out as +13.7 (asymmetry 0.15) at Ce1 and +8.16 (asymmetry 0.09) at Ce2. That isn't given as a value, since the f shell may be partly filled, and this calculation can't be relied on for which of its orbitals are filled.", "The remaining notes are on the crystal's structure and ground state.", "Relaxing the crystal in its magnetic order failed or led to another order, so its structure is not its own minimum.", "A distortion to a lower symmetry shifts atoms by up to 0.03 Å, which is averaged out in the structure that is given."]}, "run_times": {"this_property": ["r²SCAN single point with electric field gradients, 2 runs (24 atoms, 180 k-points, spin-polarised): 18 to 26 min each on 16 vCPUs (Intel Xeon)."]}}